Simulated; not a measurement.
{"formula": "Th6PdSb2", "space_group": "P-62m", "property": "relaxed structure and formation energy", "method": {"name": "r²SCAN+rVV10", "program": "our DFT code"}, "notes": ["A learned potential took the relaxation's first steps, and DFT finished it. No distortion of lower symmetry was looked for, except any that an order of spins or orbitals brings, so the crystal may be unstable against one.", "The values with spin–orbit coupling rest on a further run, with no atom moved. All the others leave it out. In our tests on ThN and ThTe, the coupling raised the formation energy by 0.01 eV per atom in our DFT code, but by 0.06 and 0.03 in VASP.", "The hull is built from a list of measured and predicted phases of these elements, in the same method. Most of those were relaxed by a learned potential and then loosely by DFT, which in a few left the potential's cell as it was.", "In our tests the cohesive energies of 22 transition metals missed by 0.4 eV per atom on average, and a compound carries its elements' errors in proportion.", "In our tests the cohesive energies of Th to Cm missed by up to 1 eV per atom.", "The states at the Fermi level are averaged over about 0.1 eV.", "A label such as Th1 counts that element's sites, in the structure's order.", "The formation energy is relative to fcc Th, fcc Pd (ferromagnetic in r²SCAN+rVV10, unlike the real metal; the moments lower that metal by about 10 meV per Pd atom) and rhombohedral Sb.", "Our list of phases has no other structure of this formula, so none was compared.", "Thorium has no stable isotope, so this crystal is radioactive."], "values": {"formation_energy_eV_per_atom": -0.667, "energy_above_hull_meV_per_atom": 0, "cohesive_energy_eV_per_atom": 6.02, "band_gap_eV": 0.0, "states_at_fermi_level_per_eV_per_atom": 0.95, "unenhanced_sommerfeld_coefficient_mJ_per_K2_per_mol_of_atoms": 2.24, "density_g_per_cm3": 11.07, "volume_Å3_per_atom": 29.04, "magnetic_order": "none", "formation_energy_with_spin_orbit_eV_per_atom": -0.677, "band_gap_with_spin_orbit_eV": 0.0, "states_at_fermi_level_with_spin_orbit_per_eV_per_atom": 0.88, "dimensions_of_bonding": 3, "is_polar": false, "nearest_neighbours_Å": {"Th–Pd": 2.95, "Th–Sb": 3.28}, "neighbours": {"Th1": "4 Sb at 3.28 Å, 8 Th (2 at 3.49, 4 at 3.76 and 2 at 3.96 Å) and 1 Pd at 3.66 Å", "Th2": "2 Pd at 2.95 Å (84° apart), 2 Sb at 3.33 Å and 10 Th at 3.49 to 3.96 Å", "Pd": "9 Th (6 at 2.95 and 3 at 3.66 Å)", "Sb": "9 Th (6 at 3.28 and 3 at 3.33 Å)"}, "shortest_distances_of_other_pairs_Å": {"Pd–Pd": 3.96, "Sb–Sb": 3.96}, "lowest_mixture_of_other_formulas": [{"formula": "Th2Sb", "space_group": "I4/mmm", "share_of_atoms": 0.667, "formation_energy_eV_per_atom": -0.744, "structure_is_by_analogy": true}, {"formula": "Th2Pd", "space_group": "I4/mcm", "share_of_atoms": 0.333, "formation_energy_eV_per_atom": -0.504, "structure_is_from": "the Materials Project"}], "energy_above_that_mixture_meV_per_atom": -3}, "structure": {"cell": {"a": 8.728, "c": 3.962}, "sites": [["Th", "3f", 0.4193, 0, 0], ["Th", "3g", 0.749, 0, 0.5], ["Pd", "1a", 0, 0, 0], ["Sb", "2d", "1/3", "2/3", 0.5]], "relaxed_in": "r²SCAN+rVV10", "before_relaxation": {"source": "a calculated one from the Open Quantum Materials Database", "space_group": "P-62m", "cell": {"a": 8.757, "c": 3.981}, "sites": [["Th", "3f", 0.4189, 0, 0], ["Th", "3g", 0.748, 0, 0.5], ["Pd", "1a", 0, 0, 0], ["Sb", "2d", "1/3", "2/3", 0.5]]}}, "notes_on_the_results": {"notes": ["The relaxed crystal is itself among the listed phases, one from OQMD.", "No lower state came from starting with parallel or opposed spins."], "on_the_method": {"known_error": "On compounds with a large volume per atom in our tests, it missed measured formation enthalpies by 0.06 eV per atom and volumes by 1.7% on average. Its competing phases and elements may have used any of our builds. Put on one zero, their energies agreed within 0.13 meV per atom in nine of ten, but about one magnetic run in fifty ended in another state."}}, "run_times": {"relaxation_and_ground_state": ["The learned potential PET-MAD, first guess at the structure, which DFT may not use (9 atoms): 11 s on 4 vCPUs (AMD EPYC).", "Our DFT code, r²SCAN+rVV10 single point, 8 runs (9 atoms): from 8 s (144 k-points, light settings) to 22 s (54 k-points, spin-polarised) on 4 vCPUs (AMD EPYC), summing to 2.1 min.", "Our DFT code, r²SCAN+rVV10 single point, 4 runs (spin-polarised, light settings): from 9 s (9 atoms, 144 k-points) to 26 s (18 atoms, 72 k-points) on 16 vCPUs (AMD EPYC), summing to 59 s.", "Our DFT code, r²SCAN+rVV10 relaxation (9 atoms, 225 k-points, 6 steps): 12 s on 16 vCPUs (AMD EPYC).", "Our DFT code, r²SCAN+rVV10 single point with band energies (9 atoms, 250 k-points, bands at 108 k-points): 11 s on 16 vCPUs (AMD EPYC).", "Our DFT code, r²SCAN+rVV10 single point with density of states (9 atoms, 128 k-points, 1,024-point k-mesh for the density of states): 8 s on 16 vCPUs (AMD EPYC).", "Our DFT code, r²SCAN+rVV10+SOC single point with density of states (9 atoms, 128 k-points, 1,024-point k-mesh for the density of states): 26 s on 16 vCPUs (AMD EPYC).", "Together these used 40 vCPU-minutes."]}}